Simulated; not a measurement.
{"material": "amorphous Sr₀.₈Ge₀.₂O₁.₂ on 4H-SiC", "family": "amorphous insulators on GaN and silicon carbide", "design": {"channel": "4H-SiC", "host": "Sr", "guest": "Ge", "share": 0.2, "nitrogen": 0}, "what": "one periodic stack of amorphous Sr₀.₈Ge₀.₂O₁.₂ and 4H-SiC(0001), with two interfaces", "formula": "Sr36C120Ge9H24O66Si120", "method": "Quenched from the melt with the learned potential PET-MAD, and partly relaxed in r²SCAN with the channel's inner planes held. The barriers use this stack's line-up, HSE06 edges for the channel, and dielectric-dependent PBE0 edges for the vibrating glass. The channel is two mirrored halves, whose backs are capped with hydrogen and face each other across a gap.", "check_against_measurements": {"summary": "Barriers for holes were compared with 18 photoemission values from three groups, mostly of simple oxides on GaN. A change of insulator within one group's values was 0.63 eV off, against 1.03 eV for predicting no change, but among the metal oxides alone it was hardly better than predicting no change. Barriers for electrons failed the same check (1.6 eV off, no better than no change), and oxynitrides, the interface's own dipole and the other properties are unchecked.", "properties": {"barrier for holes": {"bar": "missed, with an error in a change of 0.63 eV, where 0.5 was allowed and predicting no change gives 1.03", "least_change_taken_as_resolved": "0.65 eV"}}, "failed": {"barrier for electrons": "an error in a change of 1.63 eV, against a bar of 0.50 and 1.60 for predicting no change"}}, "known_limit": "Against 12 measured cases on GaN and SiC, ten of this method's conduction edges were within about 0.8 eV, as often high as low. MgO's was about 3 eV too low, and that of an oxide of Al and Ti 1.5 eV too high. So a change in the barrier for electrons between insulators was no better than predicting none.", "caveats": ["By our own rule, a cell is partly crystallised if its cations' strongest Bragg peak is over half a perfect crystal's. Glassy ones have 0.15 to 0.4 of it, and some lie between.", "The hybrid's gaps of these glasses can miss those of real films by about 2 eV either way. Silica's is 9.9 eV against a measured 8.9 (Afanas'ev and Stesmans, 2000), and MgO's barriers on GaN are 2.3 eV for holes and 0.1 for electrons, against a measured 1.2 and 2.8 (Supardan and colleagues, 2019)."], "quench_ps": 13.8, "partly_crystallised": false, "strongest_bragg_peak_of_the_cations": 0.244, "barriers_ev": {"electrons": -0.745, "holes": 2.355}, "r2scan_gap_at_one_k_point_ev": 1.692, "largest_force_left_ev_angstrom": 0.084, "structure_from_learned_potential": {"lattice_angstrom": [[9.228, 5.328, 0.0], [-9.228, 5.328, 0.0], [0.0, 0.0, 49.44]], "sites_fractional": [["Si", 0.0007, 0.502, 0.5553], ["Si", 0.1668, 0.83, 0.5567], ["Si", 0.9986, 0.0018, 0.5559], ["Si", 0.1678, 0.3332, 0.5526], ["Si", 0.332, 0.6654, 0.556], ["Si", 0.3331, 0.1671, 0.553], ["Si", 0.5008, 0.5028, 0.551], ["Si", 0.6634, 0.8374, 0.5564], ["Si", 0.5036, 0.0105, 0.555], ["Si", 0.6668, 0.3373, 0.5532], ["Si", 0.831, 0.6702, 0.5555], ["Si", 0.8303, 0.1724, 0.555], ["C", 0.1672, 0.6666, 0.5421], ["C", 0.3322, 0.0003, 0.5425], ["C", 0.1661, 0.1662, 0.5412], ["C", 0.3325, 0.5012, 0.5407], ["C", 0.4978, 0.8373, 0.543], ["C", 0.4992, 0.3338, 0.5405], ["C", 0.6663, 0.672, 0.5416], ["C", 0.8315, 0.0037, 0.543], ["C", 0.6679, 0.1717, 0.5407], ["C", 0.834, 0.5039, 0.5419], ["C", 0.0009, 0.8352, 0.5429], ["C", 0.0002, 0.334, 0.5422], ["Si", 0.1668, 0.6669, 0.504], ["Si", 0.3327, 0.9994, 0.5038], ["Si", 0.1662, 0.166, 0.5032], ["Si", 0.3328, 0.5006, 0.5029], ["Si", 0.4994, 0.834, 0.5043], ["Si", 0.4999, 0.333, 0.5027], ["Si", 0.6672, 0.6685, 0.5034], ["Si", 0.8327, 0.0005, 0.5042], ["Si", 0.667, 0.1671, 0.5031], ["Si", 0.8339, 0.5012, 0.5037], ["Si", 0.0003, 0.8335, 0.5043], ["Si", 0.9997, 0.3333, 0.5036], ["C", 0.1667, 0.5, 0.4907], ["C", 0.3333, 0.8333, 0.4907], ["C", 0.1667, 1.0, 0.4907], ["C", 0.3333, 0.3333, 0.4907], ["C", 0.5, 0.6667, 0.4907], ["C", 0.5, 0.1667, 0.4907], ["C", 0.6667, 0.5, 0.4907], ["C", 0.8333, 0.8333, 0.4907], ["C", 0.6667, 1.0, 0.4907], ["C", 0.8333, 0.3333, 0.4907], ["C", 0.0, 0.6667, 0.4907], ["C", 0.0, 0.1667, 0.4907], ["Si", 0.1667, 0.5, 0.4524], ["Si", 0.3333, 0.8333, 0.4524], ["Si", 0.1667, 1.0, 0.4524], ["Si", 0.3333, 0.3333, 0.4524], ["Si", 0.5, 0.6667, 0.4524], ["Si", 0.5, 0.1667, 0.4524], ["Si", 0.6667, 0.5, 0.4524], ["Si", 0.8333, 0.8333, 0.4524], ["Si", 0.6667, 1.0, 0.4524], ["Si", 0.8333, 0.3333, 0.4524], ["Si", 0.0, 0.6667, 0.4524], ["Si", 0.0, 0.1667, 0.4524], ["C", 0.1667, 0.6667, 0.4397], ["C", 0.3333, 0.0, 0.4397], ["C", 0.1667, 0.1667, 0.4397], ["C", 0.3333, 0.5, 0.4397], ["C", 0.5, 0.8333, 0.4397], ["C", 0.5, 0.3333, 0.4397], ["C", 0.6667, 0.6667, 0.4397], ["C", 0.8333, 0.0, 0.4397], ["C", 0.6667, 0.1667, 0.4397], ["C", 0.8333, 0.5, 0.4397], ["C", 0.0, 0.8333, 0.4397], ["C", 0.0, 0.3333, 0.4397], ["Si", 0.1667, 0.6667, 0.4015], ["Si", 0.3333, 0.0, 0.4015], ["Si", 0.1667, 0.1667, 0.4015], ["Si", 0.3333, 0.5, 0.4015], ["Si", 0.5, 0.8333, 0.4015], ["Si", 0.5, 0.3333, 0.4015], ["Si", 0.6667, 0.6667, 0.4015], ["Si", 0.8333, 0.0, 0.4015], ["Si", 0.6667, 0.1667, 0.4015], ["Si", 0.8333, 0.5, 0.4015], ["Si", 0.0, 0.8333, 0.4015], ["Si", 0.0, 0.3333, 0.4015], ["C", 1.0, 0.5, 0.3889], ["C", 0.1667, 0.8333, 0.3889], ["C", 0.0, 0.0, 0.3889], ["C", 0.1667, 0.3333, 0.3889], ["C", 0.3333, 0.6667, 0.3889], ["C", 0.3333, 0.1667, 0.3889], ["C", 0.5, 0.5, 0.3889], ["C", 0.6667, 0.8333, 0.3889], ["C", 0.5, 1.0, 0.3889], ["C", 0.6667, 0.3333, 0.3889], ["C", 0.8333, 0.6667, 0.3889], ["C", 0.8333, 0.1667, 0.3889], ["Si", 1.0, 0.5, 0.3506], ["Si", 0.1667, 0.8333, 0.3506], ["Si", 0.0, 0.0, 0.3506], ["Si", 0.1667, 0.3333, 0.3506], ["Si", 0.3333, 0.6667, 0.3506], ["Si", 0.3333, 0.1667, 0.3506], ["Si", 0.5, 0.5, 0.3506], ["Si", 0.6667, 0.8333, 0.3506], ["Si", 0.5, 1.0, 0.3506], ["Si", 0.6667, 0.3333, 0.3506], ["Si", 0.8333, 0.6667, 0.3506], ["Si", 0.8333, 0.1667, 0.3506], ["C", 0.1667, 0.6667, 0.3378], ["C", 0.3333, 0.0, 0.3378], ["C", 0.1667, 0.1667, 0.3378], ["C", 0.3333, 0.5, 0.3378], ["C", 0.5, 0.8333, 0.3378], ["C", 0.5, 0.3333, 0.3378], ["C", 0.6667, 0.6667, 0.3378], ["C", 0.8333, 0.0, 0.3378], ["C", 0.6667, 0.1667, 0.3378], ["C", 0.8333, 0.5, 0.3378], ["C", 0.0, 0.8333, 0.3378], ["C", 0.0, 0.3333, 0.3378], ["H", 0.1667, 0.6667, 0.3162], ["H", 0.3333, 0.0, 0.3162], ["H", 0.1667, 0.1667, 0.3162], ["H", 0.3333, 0.5, 0.3162], ["H", 0.5, 0.8333, 0.3162], ["H", 0.5, 0.3333, 0.3162], ["H", 0.6667, 0.6667, 0.3162], ["H", 0.8333, 0.0, 0.3162], ["H", 0.6667, 0.1667, 0.3162], ["H", 0.8333, 0.5, 0.3162], ["H", 0.0, 0.8333, 0.3162], ["H", 0.0, 0.3333, 0.3162], ["Si", 0.0027, 0.4998, 0.9975], ["Si", 0.1683, 0.8313, 0.0021], ["Si", 0.0003, 0.0028, 0.9986], ["Si", 0.165, 0.3314, 0.9988], ["Si", 0.3357, 0.6659, 0.0016], ["Si", 0.3316, 0.1585, 0.9991], ["Si", 0.4974, 0.4974, 0.9977], ["Si", 0.6697, 0.8361, 0.9983], ["Si", 0.4992, 0.9979, 0.0007], ["Si", 0.665, 0.3329, 0.0073], ["Si", 0.8315, 0.6667, 0.9966], ["Si", 0.8344, 0.1745, 0.9982], ["C", 0.1664, 0.6637, 0.0132], ["C", 0.3344, 0.9971, 0.0139], ["C", 0.1683, 0.1663, 0.0123], ["C", 0.3335, 0.4984, 0.0123], ["C", 0.5022, 0.8339, 0.013], ["C", 0.4973, 0.3315, 0.0125], ["C", 0.666, 0.6653, 0.0112], ["C", 0.8338, 0.0045, 0.0118], ["C", 0.6643, 0.1651, 0.0128], ["C", 0.8345, 0.5007, 0.0113], ["C", 0.9988, 0.8318, 0.0115], ["C", 0.0007, 0.3354, 0.0123], ["Si", 0.1665, 0.6654, 0.0511], ["Si", 0.3332, 0.9994, 0.0514], ["Si", 0.1663, 0.1663, 0.0503], ["Si", 0.3335, 0.4998, 0.0506], ["Si", 0.5005, 0.8332, 0.051], ["Si", 0.4987, 0.3333, 0.0513], ["Si", 0.6667, 0.6669, 0.0498], ["Si", 0.8339, 0.0012, 0.0501], ["Si", 0.6663, 0.1654, 0.0516], ["Si", 0.8345, 0.5013, 0.0509], ["Si", 0.999, 0.8333, 0.0502], ["Si", 0.0007, 0.3336, 0.0503], ["C", 0.1667, 0.5, 0.0635], ["C", 0.3333, 0.8333, 0.0635], ["C", 0.1667, 1.0, 0.0635], ["C", 0.3333, 0.3333, 0.0635], ["C", 0.5, 0.6667, 0.0635], ["C", 0.5, 0.1667, 0.0635], ["C", 0.6667, 0.5, 0.0635], ["C", 0.8333, 0.8333, 0.0635], ["C", 0.6667, 1.0, 0.0635], ["C", 0.8333, 0.3333, 0.0635], ["C", 0.0, 0.6667, 0.0635], ["C", 0.0, 0.1667, 0.0635], ["Si", 0.1667, 0.5, 0.1019], ["Si", 0.3333, 0.8333, 0.1019], ["Si", 0.1667, 1.0, 0.1019], ["Si", 0.3333, 0.3333, 0.1019], ["Si", 0.5, 0.6667, 0.1019], ["Si", 0.5, 0.1667, 0.1019], ["Si", 0.6667, 0.5, 0.1019], ["Si", 0.8333, 0.8333, 0.1019], ["Si", 0.6667, 1.0, 0.1019], ["Si", 0.8333, 0.3333, 0.1019], ["Si", 0.0, 0.6667, 0.1019], ["Si", 0.0, 0.1667, 0.1019], ["C", 0.1667, 0.6667, 0.1146], ["C", 0.3333, 0.0, 0.1146], ["C", 0.1667, 0.1667, 0.1146], ["C", 0.3333, 0.5, 0.1146], ["C", 0.5, 0.8333, 0.1146], ["C", 0.5, 0.3333, 0.1146], ["C", 0.6667, 0.6667, 0.1146], ["C", 0.8333, 0.0, 0.1146], ["C", 0.6667, 0.1667, 0.1146], ["C", 0.8333, 0.5, 0.1146], ["C", 0.0, 0.8333, 0.1146], ["C", 0.0, 0.3333, 0.1146], ["Si", 0.1667, 0.6667, 0.1528], ["Si", 0.3333, 0.0, 0.1528], ["Si", 0.1667, 0.1667, 0.1528], ["Si", 0.3333, 0.5, 0.1528], ["Si", 0.5, 0.8333, 0.1528], ["Si", 0.5, 0.3333, 0.1528], ["Si", 0.6667, 0.6667, 0.1528], ["Si", 0.8333, 0.0, 0.1528], ["Si", 0.6667, 0.1667, 0.1528], ["Si", 0.8333, 0.5, 0.1528], ["Si", 0.0, 0.8333, 0.1528], ["Si", 0.0, 0.3333, 0.1528], ["C", 1.0, 0.5, 0.1654], ["C", 0.1667, 0.8333, 0.1654], ["C", 0.0, 0.0, 0.1654], ["C", 0.1667, 0.3333, 0.1654], ["C", 0.3333, 0.6667, 0.1654], ["C", 0.3333, 0.1667, 0.1654], ["C", 0.5, 0.5, 0.1654], ["C", 0.6667, 0.8333, 0.1654], ["C", 0.5, 1.0, 0.1654], ["C", 0.6667, 0.3333, 0.1654], ["C", 0.8333, 0.6667, 0.1654], ["C", 0.8333, 0.1667, 0.1654], ["Si", 1.0, 0.5, 0.2037], ["Si", 0.1667, 0.8333, 0.2037], ["Si", 0.0, 0.0, 0.2037], ["Si", 0.1667, 0.3333, 0.2037], ["Si", 0.3333, 0.6667, 0.2037], ["Si", 0.3333, 0.1667, 0.2037], ["Si", 0.5, 0.5, 0.2037], ["Si", 0.6667, 0.8333, 0.2037], ["Si", 0.5, 1.0, 0.2037], ["Si", 0.6667, 0.3333, 0.2037], ["Si", 0.8333, 0.6667, 0.2037], ["Si", 0.8333, 0.1667, 0.2037], ["C", 0.1667, 0.6667, 0.2165], ["C", 0.3333, 0.0, 0.2165], ["C", 0.1667, 0.1667, 0.2165], ["C", 0.3333, 0.5, 0.2165], ["C", 0.5, 0.8333, 0.2165], ["C", 0.5, 0.3333, 0.2165], ["C", 0.6667, 0.6667, 0.2165], ["C", 0.8333, 0.0, 0.2165], ["C", 0.6667, 0.1667, 0.2165], ["C", 0.8333, 0.5, 0.2165], ["C", 0.0, 0.8333, 0.2165], ["C", 0.0, 0.3333, 0.2165], ["H", 0.1667, 0.6667, 0.2381], ["H", 0.3333, 0.0, 0.2381], ["H", 0.1667, 0.1667, 0.2381], ["H", 0.3333, 0.5, 0.2381], ["H", 0.5, 0.8333, 0.2381], ["H", 0.5, 0.3333, 0.2381], ["H", 0.6667, 0.6667, 0.2381], ["H", 0.8333, 0.0, 0.2381], ["H", 0.6667, 0.1667, 0.2381], ["H", 0.8333, 0.5, 0.2381], ["H", 0.0, 0.8333, 0.2381], ["H", 0.0, 0.3333, 0.2381], ["Sr", 0.5145, 0.8529, 0.6877], ["O", 0.817, 0.6702, 0.588], ["O", 0.0626, 0.3182, 0.7184], ["O", 0.0026, 0.0146, 0.5884], ["O", 0.0074, 0.5113, 0.965], ["Sr", 0.8009, 0.2205, 0.6724], ["Sr", 0.1262, 0.2891, 0.8741], ["O", 0.1878, 0.83, 0.9687], ["O", 0.7045, 0.7787, 0.8405], ["O", 0.8667, 0.099, 0.8502], ["O", 0.5428, 0.9188, 0.8474], ["O", 0.6668, 0.688, 0.7159], ["Sr", 0.0346, 0.1184, 0.8051], ["O", 0.2544, 0.1877, 0.8398], ["O", 0.9883, 0.5644, 0.8335], ["Sr", 0.2816, 0.2573, 0.9363], ["Sr", 0.4411, 0.2734, 0.7985], ["O", 0.3147, 0.9841, 0.7349], ["O", 0.6337, 0.3872, 0.8323], ["O", 0.9679, 0.8038, 0.6502], ["O", 0.3753, 0.4373, 0.8957], ["O", 0.7437, 0.3568, 0.6356], ["Sr", 0.475, 0.2966, 0.8712], ["Sr", 0.7117, 0.8369, 0.7596], ["O", 0.2713, 0.7389, 0.6633], ["Sr", 0.1065, 0.7988, 0.7629], ["O", 0.8003, 0.0395, 0.7042], ["Sr", 0.3101, 0.2096, 0.735], ["O", 0.4416, 0.3991, 0.6979], ["O", 0.8176, 0.1882, 0.5888], ["O", 0.0695, 0.0569, 0.7107], ["Ge", 0.484, 0.5496, 0.7188], ["Sr", 0.5131, 0.2647, 0.6637], ["Sr", 0.1686, 0.8823, 0.6863], ["O", 0.6487, 0.8236, 0.6525], ["Sr", 0.2153, 0.4459, 0.7623], ["O", 0.3712, 0.3871, 0.6335], ["Sr", 0.8388, 0.0261, 0.6201], ["O", 0.3021, 0.7996, 0.9199], ["O", 0.5599, 0.1173, 0.7009], ["Ge", 0.3415, 0.8344, 0.9539], ["O", 0.5206, 0.0454, 0.5877], ["Ge", 0.5072, 0.0754, 0.7353], ["O", 0.0001, 0.0055, 0.9662], ["O", 0.5626, 0.9708, 0.754], ["Ge", 0.7118, 0.9474, 0.8364], ["O", 0.8321, 0.6614, 0.9638], ["O", 0.9114, 0.0917, 0.7576], ["Ge", 0.3461, 0.3409, 0.5998], ["Ge", 0.6809, 0.2134, 0.6082], ["Ge", 0.2202, 0.0041, 0.8383], ["O", 0.0093, 0.6531, 0.7217], ["Sr", 0.7766, 0.1973, 0.7767], ["O", 0.5797, 0.2431, 0.7545], ["Sr", 0.9282, 0.6062, 0.6199], ["O", 0.2531, 0.5705, 0.8404], ["O", 0.1625, 0.334, 0.9663], ["O", 0.3408, 0.6795, 0.9677], ["O", 0.2288, 0.2419, 0.7762], ["Ge", 0.9605, 0.1273, 0.7233], ["O", 0.2758, 0.0957, 0.6609], ["Sr", 0.8344, 0.8461, 0.6825], ["Sr", 0.1964, 0.2589, 0.6729], ["Sr", 0.8273, 0.441, 0.927], ["O", 0.8193, 0.1973, 0.9666], ["Sr", 0.1469, 0.4703, 0.6198], ["O", 0.0022, 0.4954, 0.5877], ["Sr", 0.8145, 0.3254, 0.8571], ["O", 0.1754, 0.8239, 0.5894], ["O", 0.6562, 0.847, 0.9012], ["O", 0.3397, 0.1415, 0.9674], ["Sr", 0.4342, 0.8483, 0.619], ["O", 0.3019, 0.9992, 0.8069], ["O", 0.0127, 0.4352, 0.895], ["O", 0.3358, 0.1807, 0.5876], ["O", 0.0206, 0.3556, 0.8023], ["O", 0.0087, 0.2633, 0.6494], ["Sr", 0.5201, 0.9913, 0.8932], ["O", 0.7122, 0.9788, 0.8013], ["Sr", 0.635, 0.6543, 0.6193], ["O", 0.6365, 0.0837, 0.6352], ["Sr", 0.0433, 0.8607, 0.9364], ["O", 0.4945, 0.9875, 0.9667], ["Sr", 0.7582, 0.5368, 0.7389], ["O", 0.905, 0.6858, 0.901], ["O", 0.4846, 0.4779, 0.9654], ["Sr", 0.6355, 0.659, 0.9346], ["Sr", 0.1534, 0.9801, 0.6192], ["O", 0.3316, 0.6489, 0.5886], ["O", 0.1853, 0.3311, 0.5867], ["O", 0.2943, 0.967, 0.8667], ["O", 0.0309, 0.8933, 0.8356], ["Ge", 0.1159, 0.5341, 0.8166], ["Sr", 0.8413, 0.0449, 0.9367], ["O", 0.6592, 0.3355, 0.5864], ["Sr", 0.4259, 0.8689, 0.8028], ["O", 0.1997, 0.6492, 0.7878], ["Sr", 0.4791, 0.6627, 0.8684], ["O", 0.6572, 0.8396, 0.5893], ["Sr", 0.8919, 0.8894, 0.8782], ["O", 0.6475, 0.2525, 0.8941], ["O", 0.4727, 0.4889, 0.7524], ["O", 0.4938, 0.4895, 0.5845], ["O", 0.3679, 0.6212, 0.7158], ["Sr", 0.1756, 0.5018, 0.9344], ["O", 0.0593, 0.0926, 0.9068], ["Sr", 0.1352, 0.5574, 0.6977], ["Sr", 0.1066, 0.688, 0.877], ["Sr", 0.8186, 0.6465, 0.8204], ["O", 0.6705, 0.8402, 0.9659], ["O", 0.8489, 0.7133, 0.773]]}, "structure_after_r2scan": {"lattice_angstrom": [[9.228, 5.328, 0.0], [-9.228, 5.328, 0.0], [0.0, 0.0, 49.44]], "sites_fractional": [["Si", 0.0029, 0.5014, 0.5557], ["Si", 0.1717, 0.83, 0.5558], ["Si", 0.9992, 0.0017, 0.5555], ["Si", 0.1669, 0.332, 0.5529], ["Si", 0.334, 0.6639, 0.5557], ["Si", 0.3318, 0.1635, 0.5529], ["Si", 0.4984, 0.4971, 0.5515], ["Si", 0.6627, 0.8344, 0.5556], ["Si", 0.5029, 0.0088, 0.5537], ["Si", 0.6686, 0.3361, 0.5533], ["Si", 0.8327, 0.6701, 0.5561], ["Si", 0.8306, 0.1699, 0.5547], ["C", 0.1684, 0.6647, 0.542], ["C", 0.333, 0.9996, 0.5416], ["C", 0.1663, 0.1658, 0.5413], ["C", 0.3326, 0.499, 0.5408], ["C", 0.4981, 0.8362, 0.5426], ["C", 0.4996, 0.3307, 0.5407], ["C", 0.6653, 0.6679, 0.5422], ["C", 0.8315, 0.0014, 0.5428], ["C", 0.6686, 0.1705, 0.5406], ["C", 0.8356, 0.5038, 0.5425], ["C", 0.0025, 0.8346, 0.5433], ["C", 1.0, 0.3329, 0.5424], ["Si", 0.1669, 0.6663, 0.5039], ["Si", 0.3328, 0.9994, 0.5033], ["Si", 0.1663, 0.166, 0.5032], ["Si", 0.3328, 0.5001, 0.503], ["Si", 0.4993, 0.8338, 0.504], ["Si", 0.4999, 0.3323, 0.5028], ["Si", 0.6668, 0.6673, 0.5036], ["Si", 0.8327, 0.0002, 0.504], ["Si", 0.6672, 0.1671, 0.503], ["Si", 0.8343, 0.5013, 0.5039], ["Si", 0.0005, 0.8332, 0.5044], ["Si", 0.9998, 0.3331, 0.5037], ["C", 0.1667, 0.5, 0.4907], ["C", 0.3333, 0.8333, 0.4907], ["C", 0.1667, 1.0, 0.4907], ["C", 0.3333, 0.3333, 0.4907], ["C", 0.5, 0.6667, 0.4907], ["C", 0.5, 0.1667, 0.4907], ["C", 0.6667, 0.5, 0.4907], ["C", 0.8333, 0.8333, 0.4907], ["C", 0.6667, 1.0, 0.4907], ["C", 0.8333, 0.3333, 0.4907], ["C", 0.0, 0.6667, 0.4907], ["C", 0.0, 0.1667, 0.4907], ["Si", 0.1667, 0.5, 0.4524], ["Si", 0.3333, 0.8333, 0.4524], ["Si", 0.1667, 1.0, 0.4524], ["Si", 0.3333, 0.3333, 0.4524], ["Si", 0.5, 0.6667, 0.4524], ["Si", 0.5, 0.1667, 0.4524], ["Si", 0.6667, 0.5, 0.4524], ["Si", 0.8333, 0.8333, 0.4524], ["Si", 0.6667, 1.0, 0.4524], ["Si", 0.8333, 0.3333, 0.4524], ["Si", 0.0, 0.6667, 0.4524], ["Si", 0.0, 0.1667, 0.4524], ["C", 0.1667, 0.6667, 0.4397], ["C", 0.3333, 0.0, 0.4397], ["C", 0.1667, 0.1667, 0.4397], ["C", 0.3333, 0.5, 0.4397], ["C", 0.5, 0.8333, 0.4397], ["C", 0.5, 0.3333, 0.4397], ["C", 0.6667, 0.6667, 0.4397], ["C", 0.8333, 0.0, 0.4397], ["C", 0.6667, 0.1667, 0.4397], ["C", 0.8333, 0.5, 0.4397], ["C", 0.0, 0.8333, 0.4397], ["C", 0.0, 0.3333, 0.4397], ["Si", 0.1667, 0.6667, 0.4015], ["Si", 0.3333, 0.0, 0.4015], ["Si", 0.1667, 0.1667, 0.4015], ["Si", 0.3333, 0.5, 0.4015], ["Si", 0.5, 0.8333, 0.4015], ["Si", 0.5, 0.3333, 0.4015], ["Si", 0.6667, 0.6667, 0.4015], ["Si", 0.8333, 0.0, 0.4015], ["Si", 0.6667, 0.1667, 0.4015], ["Si", 0.8333, 0.5, 0.4015], ["Si", 0.0, 0.8333, 0.4015], ["Si", 0.0, 0.3333, 0.4015], ["C", 1.0, 0.5, 0.3889], ["C", 0.1667, 0.8333, 0.3889], ["C", 0.0, 0.0, 0.3889], ["C", 0.1667, 0.3333, 0.3889], ["C", 0.3333, 0.6667, 0.3889], ["C", 0.3333, 0.1667, 0.3889], ["C", 0.5, 0.5, 0.3889], ["C", 0.6667, 0.8333, 0.3889], ["C", 0.5, 1.0, 0.3889], ["C", 0.6667, 0.3333, 0.3889], ["C", 0.8333, 0.6667, 0.3889], ["C", 0.8333, 0.1667, 0.3889], ["Si", 1.0, 0.5, 0.3506], ["Si", 0.1667, 0.8333, 0.3506], ["Si", 0.0, 0.0, 0.3506], ["Si", 0.1667, 0.3333, 0.3506], ["Si", 0.3333, 0.6667, 0.3506], ["Si", 0.3333, 0.1667, 0.3506], ["Si", 0.5, 0.5, 0.3506], ["Si", 0.6667, 0.8333, 0.3506], ["Si", 0.5, 1.0, 0.3506], ["Si", 0.6667, 0.3333, 0.3506], ["Si", 0.8333, 0.6667, 0.3506], ["Si", 0.8333, 0.1667, 0.3506], ["C", 0.1667, 0.6667, 0.3378], ["C", 0.3333, 0.0, 0.3378], ["C", 0.1667, 0.1667, 0.3378], ["C", 0.3333, 0.5, 0.3378], ["C", 0.5, 0.8333, 0.3378], ["C", 0.5, 0.3333, 0.3378], ["C", 0.6667, 0.6667, 0.3378], ["C", 0.8333, 0.0, 0.3378], ["C", 0.6667, 0.1667, 0.3378], ["C", 0.8333, 0.5, 0.3378], ["C", 0.0, 0.8333, 0.3378], ["C", 0.0, 0.3333, 0.3378], ["H", 0.1667, 0.6667, 0.3162], ["H", 0.3333, 0.0, 0.3162], ["H", 0.1667, 0.1667, 0.3162], ["H", 0.3333, 0.5, 0.3162], ["H", 0.5, 0.8333, 0.3162], ["H", 0.5, 0.3333, 0.3162], ["H", 0.6667, 0.6667, 0.3162], ["H", 0.8333, 0.0, 0.3162], ["H", 0.6667, 0.1667, 0.3162], ["H", 0.8333, 0.5, 0.3162], ["H", 0.0, 0.8333, 0.3162], ["H", 0.0, 0.3333, 0.3162], ["Si", 0.0033, 0.5006, 0.998], ["Si", 0.1681, 0.8321, 0.0022], ["Si", 0.0017, 0.0026, 0.9983], ["Si", 0.1638, 0.3313, 0.9992], ["Si", 0.3349, 0.6655, 0.0019], ["Si", 0.3355, 0.1607, 0.9994], ["Si", 0.4949, 0.4956, 0.9983], ["Si", 0.668, 0.8332, 0.9982], ["Si", 0.4982, 0.9969, 0.0006], ["Si", 0.6643, 0.3327, 0.0073], ["Si", 0.8277, 0.6631, 0.9975], ["Si", 0.8335, 0.1743, 0.998], ["C", 0.1665, 0.6647, 0.0133], ["C", 0.3342, 0.9972, 0.0139], ["C", 0.169, 0.1663, 0.012], ["C", 0.3316, 0.4979, 0.0125], ["C", 0.5022, 0.8333, 0.0129], ["C", 0.4979, 0.3322, 0.013], ["C", 0.6641, 0.6641, 0.0115], ["C", 0.8338, 0.0037, 0.011], ["C", 0.6638, 0.1646, 0.0126], ["C", 0.8343, 0.4998, 0.0116], ["C", 0.9977, 0.8309, 0.0112], ["C", 0.9992, 0.3345, 0.0123], ["Si", 0.1665, 0.6655, 0.0511], ["Si", 0.3332, 0.9993, 0.0514], ["Si", 0.1666, 0.1662, 0.0502], ["Si", 0.3331, 0.4997, 0.0506], ["Si", 0.5005, 0.8331, 0.0509], ["Si", 0.4989, 0.3334, 0.0515], ["Si", 0.6662, 0.6666, 0.0499], ["Si", 0.834, 0.0012, 0.0498], ["Si", 0.666, 0.1652, 0.0516], ["Si", 0.8341, 0.5007, 0.0511], ["Si", 0.9989, 0.8331, 0.0501], ["Si", 0.0002, 0.3333, 0.0503], ["C", 0.1667, 0.5, 0.0635], ["C", 0.3333, 0.8333, 0.0635], ["C", 0.1667, 1.0, 0.0635], ["C", 0.3333, 0.3333, 0.0635], ["C", 0.5, 0.6667, 0.0635], ["C", 0.5, 0.1667, 0.0635], ["C", 0.6667, 0.5, 0.0635], ["C", 0.8333, 0.8333, 0.0635], ["C", 0.6667, 1.0, 0.0635], ["C", 0.8333, 0.3333, 0.0635], ["C", 0.0, 0.6667, 0.0635], ["C", 0.0, 0.1667, 0.0635], ["Si", 0.1667, 0.5, 0.1019], ["Si", 0.3333, 0.8333, 0.1019], ["Si", 0.1667, 1.0, 0.1019], ["Si", 0.3333, 0.3333, 0.1019], ["Si", 0.5, 0.6667, 0.1019], ["Si", 0.5, 0.1667, 0.1019], ["Si", 0.6667, 0.5, 0.1019], ["Si", 0.8333, 0.8333, 0.1019], ["Si", 0.6667, 1.0, 0.1019], ["Si", 0.8333, 0.3333, 0.1019], ["Si", 0.0, 0.6667, 0.1019], ["Si", 0.0, 0.1667, 0.1019], ["C", 0.1667, 0.6667, 0.1146], ["C", 0.3333, 0.0, 0.1146], ["C", 0.1667, 0.1667, 0.1146], ["C", 0.3333, 0.5, 0.1146], ["C", 0.5, 0.8333, 0.1146], ["C", 0.5, 0.3333, 0.1146], ["C", 0.6667, 0.6667, 0.1146], ["C", 0.8333, 0.0, 0.1146], ["C", 0.6667, 0.1667, 0.1146], ["C", 0.8333, 0.5, 0.1146], ["C", 0.0, 0.8333, 0.1146], ["C", 0.0, 0.3333, 0.1146], ["Si", 0.1667, 0.6667, 0.1528], ["Si", 0.3333, 0.0, 0.1528], ["Si", 0.1667, 0.1667, 0.1528], ["Si", 0.3333, 0.5, 0.1528], ["Si", 0.5, 0.8333, 0.1528], ["Si", 0.5, 0.3333, 0.1528], ["Si", 0.6667, 0.6667, 0.1528], ["Si", 0.8333, 0.0, 0.1528], ["Si", 0.6667, 0.1667, 0.1528], ["Si", 0.8333, 0.5, 0.1528], ["Si", 0.0, 0.8333, 0.1528], ["Si", 0.0, 0.3333, 0.1528], ["C", 1.0, 0.5, 0.1654], ["C", 0.1667, 0.8333, 0.1654], ["C", 0.0, 0.0, 0.1654], ["C", 0.1667, 0.3333, 0.1654], ["C", 0.3333, 0.6667, 0.1654], ["C", 0.3333, 0.1667, 0.1654], ["C", 0.5, 0.5, 0.1654], ["C", 0.6667, 0.8333, 0.1654], ["C", 0.5, 1.0, 0.1654], ["C", 0.6667, 0.3333, 0.1654], ["C", 0.8333, 0.6667, 0.1654], ["C", 0.8333, 0.1667, 0.1654], ["Si", 1.0, 0.5, 0.2037], ["Si", 0.1667, 0.8333, 0.2037], ["Si", 0.0, 0.0, 0.2037], ["Si", 0.1667, 0.3333, 0.2037], ["Si", 0.3333, 0.6667, 0.2037], ["Si", 0.3333, 0.1667, 0.2037], ["Si", 0.5, 0.5, 0.2037], ["Si", 0.6667, 0.8333, 0.2037], ["Si", 0.5, 1.0, 0.2037], ["Si", 0.6667, 0.3333, 0.2037], ["Si", 0.8333, 0.6667, 0.2037], ["Si", 0.8333, 0.1667, 0.2037], ["C", 0.1667, 0.6667, 0.2165], ["C", 0.3333, 0.0, 0.2165], ["C", 0.1667, 0.1667, 0.2165], ["C", 0.3333, 0.5, 0.2165], ["C", 0.5, 0.8333, 0.2165], ["C", 0.5, 0.3333, 0.2165], ["C", 0.6667, 0.6667, 0.2165], ["C", 0.8333, 0.0, 0.2165], ["C", 0.6667, 0.1667, 0.2165], ["C", 0.8333, 0.5, 0.2165], ["C", 0.0, 0.8333, 0.2165], ["C", 0.0, 0.3333, 0.2165], ["H", 0.1667, 0.6667, 0.2381], ["H", 0.3333, 0.0, 0.2381], ["H", 0.1667, 0.1667, 0.2381], ["H", 0.3333, 0.5, 0.2381], ["H", 0.5, 0.8333, 0.2381], ["H", 0.5, 0.3333, 0.2381], ["H", 0.6667, 0.6667, 0.2381], ["H", 0.8333, 0.0, 0.2381], ["H", 0.6667, 0.1667, 0.2381], ["H", 0.8333, 0.5, 0.2381], ["H", 0.0, 0.8333, 0.2381], ["H", 0.0, 0.3333, 0.2381], ["Sr", 0.5172, 0.8186, 0.6872], ["O", 0.8228, 0.675, 0.589], ["O", 0.0858, 0.283, 0.7222], ["O", 0.0003, 0.0147, 0.5882], ["O", 0.0083, 0.5123, 0.9653], ["Sr", 0.7815, 0.1896, 0.6717], ["Sr", 0.1209, 0.2795, 0.8747], ["O", 0.1881, 0.8328, 0.9686], ["O", 0.699, 0.7616, 0.8382], ["O", 0.8467, 0.0795, 0.8487], ["O", 0.5211, 0.8829, 0.845], ["O", 0.6589, 0.6553, 0.715], ["Sr", 0.0288, 0.0992, 0.8064], ["O", 0.2485, 0.1733, 0.842], ["O", 0.9864, 0.54, 0.8346], ["Sr", 0.2521, 0.2294, 0.9381], ["Sr", 0.4361, 0.2659, 0.803], ["O", 0.3081, 0.9507, 0.7361], ["O", 0.625, 0.3764, 0.8373], ["O", 0.9677, 0.7488, 0.6524], ["O", 0.363, 0.4198, 0.8972], ["O", 0.7038, 0.3152, 0.6365], ["Sr", 0.4622, 0.2715, 0.8757], ["Sr", 0.6998, 0.7927, 0.7615], ["O", 0.2837, 0.7188, 0.6626], ["Sr", 0.0886, 0.7557, 0.7611], ["O", 0.8219, 0.0289, 0.7012], ["Sr", 0.3031, 0.1795, 0.7381], ["O", 0.4293, 0.3613, 0.6993], ["O", 0.8151, 0.1801, 0.5887], ["O", 0.0731, 0.0171, 0.7114], ["Ge", 0.4765, 0.5175, 0.719], ["Sr", 0.4865, 0.2354, 0.6627], ["Sr", 0.1752, 0.8559, 0.6848], ["O", 0.6729, 0.8117, 0.6533], ["Sr", 0.2185, 0.4298, 0.763], ["O", 0.3565, 0.3693, 0.634], ["Sr", 0.8218, 0.0026, 0.618], ["O", 0.2951, 0.7895, 0.9204], ["O", 0.54, 0.0761, 0.6983], ["Ge", 0.339, 0.832, 0.9541], ["O", 0.5155, 0.0437, 0.5867], ["Ge", 0.4992, 0.0408, 0.7333], ["O", 0.0065, 0.0057, 0.9655], ["O", 0.5629, 0.9371, 0.7495], ["Ge", 0.6959, 0.9251, 0.8346], ["O", 0.8202, 0.6498, 0.9646], ["O", 0.9057, 0.0394, 0.7571], ["Ge", 0.3341, 0.3237, 0.6001], ["Ge", 0.6668, 0.1901, 0.6069], ["Ge", 0.2169, 0.991, 0.8396], ["O", 0.9911, 0.6042, 0.7221], ["Sr", 0.7803, 0.1659, 0.772], ["O", 0.5799, 0.2109, 0.7515], ["Sr", 0.8808, 0.5482, 0.6198], ["O", 0.2327, 0.5055, 0.8398], ["O", 0.1559, 0.3319, 0.9666], ["O", 0.3388, 0.678, 0.9679], ["O", 0.2272, 0.2266, 0.7787], ["Ge", 0.9679, 0.0922, 0.7239], ["O", 0.2474, 0.0633, 0.6576], ["Sr", 0.8414, 0.8109, 0.6836], ["Sr", 0.184, 0.2383, 0.6741], ["Sr", 0.8089, 0.3835, 0.933], ["O", 0.8171, 0.1963, 0.9659], ["Sr", 0.1643, 0.4853, 0.6211], ["O", 0.0096, 0.4973, 0.5883], ["Sr", 0.8051, 0.309, 0.8599], ["O", 0.1961, 0.8287, 0.5883], ["O", 0.6422, 0.8231, 0.8994], ["O", 0.3549, 0.15, 0.9677], ["Sr", 0.4058, 0.846, 0.6174], ["O", 0.3096, 0.9975, 0.8092], ["O", 0.001, 0.4177, 0.897], ["O", 0.3272, 0.1668, 0.5877], ["O", 0.0072, 0.3342, 0.7986], ["O", 0.03, 0.3303, 0.6592], ["Sr", 0.5078, 0.9611, 0.8918], ["O", 0.6969, 0.9567, 0.7995], ["Sr", 0.6183, 0.6449, 0.6177], ["O", 0.6342, 0.0554, 0.6329], ["Sr", 0.018, 0.8281, 0.9378], ["O", 0.4939, 0.9845, 0.9664], ["Sr", 0.742, 0.4939, 0.7392], ["O", 0.8966, 0.6804, 0.8989], ["O", 0.4768, 0.4723, 0.9662], ["Sr", 0.6227, 0.6428, 0.9349], ["Sr", 0.1123, 0.9321, 0.618], ["O", 0.3403, 0.6489, 0.5884], ["O", 0.1806, 0.3282, 0.5872], ["O", 0.2854, 0.9507, 0.8684], ["O", 0.0286, 0.8807, 0.835], ["Ge", 0.1064, 0.5029, 0.8165], ["Sr", 0.8329, 0.0315, 0.9372], ["O", 0.6697, 0.3342, 0.5867], ["Sr", 0.4197, 0.861, 0.7992], ["O", 0.1977, 0.6297, 0.7895], ["Sr", 0.4729, 0.6337, 0.8663], ["O", 0.6534, 0.8339, 0.5885], ["Sr", 0.8815, 0.8784, 0.8775], ["O", 0.637, 0.2205, 0.8964], ["O", 0.4746, 0.4676, 0.7531], ["O", 0.4842, 0.472, 0.5849], ["O", 0.3608, 0.5879, 0.7151], ["Sr", 0.1787, 0.501, 0.9347], ["O", 0.0405, 0.0773, 0.9064], ["Sr", 0.1245, 0.5175, 0.6952], ["Sr", 0.092, 0.6718, 0.8788], ["Sr", 0.8177, 0.6261, 0.8226], ["O", 0.6686, 0.8326, 0.9656], ["O", 0.8356, 0.6692, 0.7738]]}, "definitions": "The barrier for holes is the channel's valence edge less the insulator's, and that for electrons is the insulator's conduction edge less the channel's. By our own rule, the glass's valence edge passes over one filled level for every 20 anions, which in oxides usually puts it 0.2 to 0.7 eV under the highest, and with nitrogen can put it further. Its conduction edge passes over up to as many empty levels that are spread over fewer than ten atoms.", "run_times": ["r²SCAN and HSE06 on the channel's crystal (8 atoms): 8 s on 16 vCPUs (Intel Xeon).", "melt, quench and vibrations of the glass with PET-MAD, 6 runs (99 atoms): 1,596 to 2,831 s each on 4 vCPUs (AMD EPYC, Intel Xeon).", "r²SCAN relaxation of the glass in the DFT code, 6 runs (99 atoms): 202 to 524 s each on 16 vCPUs (AMD EPYC, Intel Xeon).", "levels of the glass in the DFT code, once with HSE06 and twice with dielectric-dependent PBE0, 6 runs (99 atoms): 250 to 460 s each on 16 vCPUs (AMD EPYC, Intel Xeon).", "melt and quench of the insulator on the channel with PET-MAD, 10 runs (279 atoms): 861 to 2,237 s each on 16 vCPUs (AMD EPYC, Intel Xeon).", "r²SCAN relaxation of the stack in the DFT code, 10 runs (375 atoms): 296 to 822 s each on 16 vCPUs (AMD EPYC, Intel Xeon)."]}